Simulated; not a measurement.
{"formula": "C10H19NO", "space_group": "P2_1", "property": "effective masses", "method": {"name": "r²SCAN+rVV10 without spin–orbit coupling or phonons, as the bare bands' conductivity masses, averaged over each edge's carriers at 300 K", "program": "The DFT code and BoltzTraP2 26.3.1"}, "notes": ["A carrier's mass is the harmonic mean over directions.", "The distance to the next band is the least at one k-point, among the states within 0.1 eV of the edge.", "A density-of-states mass gives the effective density of states at 300 K, and can lie under the conductivity mass where a band isn't parabolic.", "Values are capped at 50 mₑ. A heavier mass is only rough, and the interpolation's noise can make it far too light.", "The remaining notes are on the crystal's structure and ground state.", "In a crystal of molecules, the gap in r²SCAN+rVV10 was typically 35 to 45% narrower than by G₀W₀ in our tests."], "caution": "Some of these results are doubtful; see the notes after them.", "values": {"electron_mass_mₑ": 2.3, "electron_masses_by_direction_mₑ": {"along b": 1.5, "at 6° from a": 2.0, "at 6° from the normal to the ab plane": 8.5}, "electron_density_of_states_mass_mₑ": 2.6, "effective_density_of_conduction_states_at_300_K_per_cm3": 1e+20, "conduction_bottom_at": "Γ", "distance_to_the_next_conduction_band_eV": 0.07, "hole_mass_mₑ": 18, "hole_masses_by_direction_mₑ": {"along a": 7.1, "along b": "over 50", "normal to the ab plane": "over 50"}, "hole_density_of_states_mass_mₑ": 11, "effective_density_of_valence_states_at_300_K_per_cm3": 9.5e+20, "valence_top_at": "Γ", "distance_to_the_next_valence_band_eV": 0.0}, "structure": {"cell": {"a": 5.01, "b": 8.633, "c": 10.852, "beta": 98.52}, "sites": [["C", "2a", 0.0208, 0, 0.2575], ["C", "2a", 0.101, 0.8017, 0.4458], ["C", "2a", 0.1275, 0.5552, 0.314], ["C", "2a", 0.1685, 0.0134, 0.1438], ["C", "2a", 0.19, 0.8617, 0.0704], ["C", "2a", 0.2008, 0.9425, 0.3772], ["C", "2a", 0.2448, 0.6477, 0.4294], ["C", "2a", 0.2873, 0.7326, 0.1605], ["C", "2a", 0.2897, 0.4098, 0.2963], ["C", "2a", 0.3732, 0.8806, 0.9717], ["H", "2a", 0.0143, 0.3321, 0.9744], ["H", "2a", 0.0781, 0.0214, 0.6745], ["H", "2a", 0.059, 0.6145, 0.7243], ["H", "2a", 0.1036, 0.1897, 0.8239], ["H", "2a", 0.1173, 0.287, 0.5819], ["H", "2a", 0.0663, 0.0975, 0.0774], ["H", "2a", 0.156, 0.4251, 0.7648], ["H", "2a", 0.1305, 0.8271, 0.5456], ["H", "2a", 0.1965, 0.3449, 0.2147], ["H", "2a", 0.2296, 0.0394, 0.4426], ["H", "2a", 0.2354, 0.5733, 0.5103], ["H", "2a", 0.2991, 0.9717, 0.906], ["H", "2a", 0.2994, 0.3348, 0.3779], ["H", "2a", 0.3882, 0.7731, 0.92], ["H", "2a", 0.3727, 0.0584, 0.1735], ["H", "2a", 0.4029, 0.9165, 0.3558], ["H", "2a", 0.459, 0.6697, 0.4266], ["H", "2a", 0.4236, 0.4129, 0.985], ["H", "2a", 0.4945, 0.44, 0.2829], ["O", "2a", 0.4698, 0.2082, 0.804], ["N", "2a", 0.0893, 0.6533, 0.2028]], "relaxed_in": "r²SCAN+rVV10", "starting_structure": "a measured one from the Crystallography Open Database"}, "ground_state": {"method": "r²SCAN+rVV10", "program": "dft", "energy_above_hull_meV_per_atom": 74, "magnetic_order": "none"}, "notes_on_the_results": {"notes": ["Holes, whose edge lies at Γ: 7.12 mₑ along a, 61 along b and 80 normal to the ab plane, with a harmonic mean of 17.7. Their density-of-states mass, with all bands and valleys, is 11.3 mₑ. At the edge's own wavevector, the next band lies 0.06 eV lower. Among the states within 0.1 eV of the edge, that vertical distance falls to zero.", "The remaining notes are on the crystal's structure and ground state.", "Its volume ends 9% smaller than in the measured structure from which it began. The calculation leaves out thermal and zero-point expansion."], "on_the_method": {"known_error": "We have no test on crystals of molecules or on bands as narrow as its holes', whose masses depend strongly on the functional, and whose real carriers often hop as small polarons."}}, "run_times": {"this_property": ["r²SCAN+rVV10 single point with band energies, 5 runs (62 atoms, 24 k-points): from 22 s (bands at 44 k-points) to 74 s (bands at 320 k-points) on 16 vCPUs (AMD EPYC), summing to 4.2 min.", "BoltzTraP2, band interpolation and Boltzmann transport (62 atoms, 6 bands, 273 irreducible k-points): 4 s on 4 vCPUs (AMD EPYC).", "Together these used 68 vCPU-minutes."]}}